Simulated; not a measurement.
{"material": "WB₂ on H-terminated diamond(111)", "family": "contacts to diamond", "design": {"semiconductor": "diamond", "face": "(111)", "contact": "WB2", "termination": "H"}, "name": "WB₂ on H-terminated diamond(111)", "semiconductor": "diamond", "semiconductor_face": "(111)", "contact": "WB2", "contact_structure": "relaxed from COD 1510852", "contact_space_group": "P6_3/mmc", "spin": "none, so any magnetic order is left out", "terminating_element": "H", "segregated_element": null, "method": "Periodic cells of alternating semiconductor and contact, each with two interfaces and its own orientation of the contact, which takes the strain. The learned potential PET-MAD chose each cell's endings and arrangement. Our DFT code then relaxed all but the semiconductor's middle in r²SCAN (PAW, 480 eV). A barrier joins r²SCAN's Fermi level to the bulk's HSE06 band edges through the electrostatic potential in that middle, with spin–orbit coupling in the valence edge. It and the interface energy are means of the cell's two interfaces. The interface energy is against the bulk semiconductor and the strained contact, whose strain energy is the learned potential's, at the chemical potentials given, which are in the middle of any range that is left free, and against the pure element for any added atoms. That with no reservoir has each cell at the potentials that favour it least, of those that the two crystals allow. A relaxation has settled once its forces are under 0.12 eV/Å and the next step promises under 0.03 eV, or once they are under 0.35 eV/Å and two steps have gained under 0.03 eV.", "check_against_measurements": {"summary": "This method failed its comparison with measurements on such contacts. Against published hole barriers of 38 contacts on bare or terminated diamond, it was 0.62 eV off (root mean square), and 0.31 eV too high on average. The difference between two contacts or terminations was 0.66 eV off, which ties with the 0.67 eV of predicting none. Compounds and interface energies are unchecked. That comparison came before terminated faces were made to keep their order, and a rerun of most of those cases was no better. The calculated gap is 5.30 eV, against a measured 5.47 (as quoted by Baumann and Nemanich, Journal of Applied Physics 83, 2072, 1998). So these values are this method's, and aren't known to be a real contact's.", "properties": {}}, "notes": ["with one cell, the barrier is that of the arrangement found, and another search could give a different one", "every interface is clean and at 0 K; the search lets the outer 3 to 4 Å of each crystal mix, which for a reactive metal can take up most or all of the contact, as that may be only 11 Å thick", "the search is short and can miss the lowest arrangement, and the barriers have no image lowering or band bending", "the k-mesh is shifted to leave out the zone's centre, so states at a band's very edge aren't sampled; a negative barrier means that the Fermi level lies in the band, and its size is rough", "VASP supplied the band edges' small steps from the k-mesh to the true extrema, and the spin–orbit shift", "each face has one terminating atom for each of its outer atoms, and the search favoured arrangements that keep that layer on it under the contact"], "caution": "Some of these results are doubtful; see the notes after them.", "electron_barrier_eV": 4.81, "hole_barrier_eV": 0.48, "hse06_band_gap_eV": 5.3, "interface_energy_J_per_m2": 0.51, "interface_energy_with_no_reservoir_J_per_m2": 1.06, "values_are": "means over the cells", "cells_without_a_result": 0, "barrier_standard_error_eV": 0.14, "barrier_standard_error_is": "from the 0.14 eV by which such a contact's cells usually scatter", "chemical_potentials_against_the_elements_eV": {"C": 0.0, "W": -0.5, "B": -0.25}, "cells": [{"contact_face": "(0001)", "contact_strains_percent": [-3.4, -3.4], "area_angstrom2": 22.0, "formula": "C80H8B30W12", "electron_barrier_eV": 4.81, "hole_barrier_eV": 0.48, "interface_energy_J_per_m2": 0.51, "rough_electron_barriers_at_the_semiconductors_upper_and_lower_faces_from_the_field_in_its_middle_eV": [4.9, 4.72], "k_mesh": [6, 6, 1], "largest_force_eV_per_angstrom": 0.257, "relaxation_settled": true, "thickest_mixed_layer_angstrom": 0.0, "contact_atoms": 42, "contact_atoms_over_3.6_angstrom_from_the_semiconductors": 42, "structure_from_the_learned_potential": {"lattice_angstrom": [[5.035, 0.0, 0.0], [-2.518, 4.361, 0.0], [0.401, 2.153, 41.035]], "species": ["B", "B", "B", "W", "W", "W", "B", "B", "B", "B", "B", "B", "H", "H", "H", "H", "C", "C", "C", "C", "C", "C", "C", "C", "C", "C", "C", "C", "C", "C", "C", "C", "C", "C", "C", "C", "C", "C", "C", "C", "C", "C", "C", "C", "C", "C", "C", "C", "C", "C", "C", "C", "C", "C", "C", "C", "C", "C", "C", "C", "C", "C", "C", "C", "C", "C", "C", "C", "C", "C", "C", "C", "C", "C", "C", "C", "C", "C", "C", "C", "C", "C", "C", "C", "C", "C", "C", "C", "C", "C", "C", "C", "C", "C", "C", "C", "H", "H", "H", "H", "B", "B", "B", "B", "B", "B", "W", "W", "W", "B", "B", "B", "B", "B", "B", "W", "W", "W", "B", "B", "B", "B", "B", "B", "W", "W", "W", "B", "B", "B"], "cartesian_positions_angstrom": [[3.781, 0.742, -17.688], [-1.254, 3.649, -17.688], [1.263, 2.196, -17.688], [0.424, 3.65, -16.074], [0.424, 0.743, -16.074], [2.941, 2.196, -16.074], [-0.413, 2.197, -14.43], [1.265, 2.196, -14.43], [2.104, 3.651, -14.43], [3.782, 0.743, -14.429], [-1.253, 3.65, -14.429], [2.104, 0.744, -14.43], [1.255, 2.178, -11.607], [-1.255, 2.172, -11.607], [-0.003, 0.003, -11.612], [2.519, -0.004, -11.612], [1.258, 2.177, -10.509], [-1.259, 2.176, -10.508], [-0.001, -0.001, -10.514], [2.517, -0.002, -10.513], [1.258, 0.724, -10.023], [3.777, 0.723, -10.023], [0.001, 2.904, -10.023], [2.516, 2.906, -10.023], [1.26, 0.727, -8.48], [2.518, 2.906, -8.481], [0.0, 2.906, -8.479], [3.776, 0.726, -8.48], [2.518, 1.453, -7.962], [1.258, 3.633, -7.964], [-0.0, 1.452, -7.968], [-1.258, 3.634, -7.969], [-0.001, 1.454, -6.424], [2.519, 1.453, -6.42], [1.259, 3.634, -6.42], [-1.258, 3.633, -6.428], [0.003, -0.0, -5.91], [2.515, -0.0, -5.906], [-1.258, 2.182, -5.909], [1.26, 2.178, -5.912], [-1.258, 2.178, -4.365], [-0.001, -0.003, -4.369], [2.519, -0.003, -4.365], [1.258, 2.18, -4.37], [1.259, 0.725, -3.856], [-0.0, 2.904, -3.854], [3.775, 0.724, -3.854], [2.517, 2.903, -3.854], [1.259, 0.727, -2.313], [0.0, 2.907, -2.313], [3.777, 0.727, -2.313], [2.518, 2.907, -2.313], [2.518, 1.454, -1.799], [1.259, 3.634, -1.799], [0.0, 1.454, -1.799], [-1.259, 3.634, -1.799], [2.518, 1.454, -0.257], [1.259, 3.634, -0.257], [0.0, 1.454, -0.257], [-1.259, 3.634, -0.257], [-1.259, 2.18, 0.257], [-2.518, 4.361, 0.257], [1.259, 2.18, 0.257], [0.0, 4.361, 0.257], [-1.259, 2.18, 1.799], [-2.518, 4.361, 1.799], [1.259, 2.18, 1.799], [0.0, 4.361, 1.799], [0.0, 2.907, 2.313], [1.259, 0.727, 2.313], [2.518, 2.907, 2.313], [3.777, 0.727, 2.313], [0.005, 2.904, 3.854], [1.262, 0.725, 3.856], [2.518, 2.904, 3.854], [3.778, 0.723, 3.854], [1.262, 3.632, 4.372], [-1.257, 3.63, 4.365], [2.521, 1.448, 4.366], [0.0, 1.451, 4.365], [2.525, 1.455, 5.908], [1.262, 3.634, 5.912], [0.003, 1.452, 5.91], [-1.254, 3.637, 5.906], [0.004, 4.362, 6.426], [1.264, 2.178, 6.422], [3.782, 2.184, 6.422], [2.523, 4.361, 6.423], [1.265, 2.18, 7.967], [0.009, 4.359, 7.971], [-1.252, 2.176, 7.968], [0.005, 0.001, 7.968], [0.005, 2.904, 8.459], [1.265, 0.726, 8.451], [3.783, 0.725, 8.461], [2.525, 2.907, 8.454], [0.005, 2.903, 9.558], [1.264, 0.728, 9.549], [3.785, 0.729, 9.56], [2.53, 2.905, 9.552], [-0.009, 1.441, 12.34], [-0.009, 4.348, 12.34], [2.508, 2.895, 12.341], [-0.849, 2.895, 12.342], [1.669, 1.442, 12.342], [1.669, 4.348, 12.343], [-1.687, 4.35, 13.986], [0.831, 2.897, 13.986], [3.349, 1.443, 13.986], [1.668, 1.441, 15.597], [1.668, 4.348, 15.597], [-0.85, 2.894, 15.597], [3.348, 1.44, 16.235], [0.83, 2.893, 16.235], [-1.688, 4.347, 16.235], [1.668, 4.349, 17.811], [1.668, 1.442, 17.811], [-0.849, 2.895, 17.811], [3.348, 1.443, 19.473], [0.83, 2.897, 19.473], [-1.688, 4.35, 19.473], [-0.009, 1.442, 19.474], [2.508, 2.896, 19.474], [-0.009, 4.35, 19.474], [1.666, 4.351, 21.134], [1.666, 1.444, 21.134], [-0.852, 2.897, 21.134], [3.344, 1.442, 22.711], [0.826, 2.896, 22.711], [-1.692, 4.35, 22.711]]}, "structure_relaxed_in_r2scan": {"lattice_angstrom": [[5.035, 0.0, 0.0], [-2.518, 4.361, 0.0], [0.403, 2.153, 41.039]], "species": ["B", "B", "B", "W", "W", "W", "B", "B", "B", "B", "B", "B", "H", "H", "H", "H", "C", "C", "C", "C", "C", "C", "C", "C", "C", "C", "C", "C", "C", "C", "C", "C", "C", "C", "C", "C", "C", "C", "C", "C", "C", "C", "C", "C", "C", "C", "C", "C", "C", "C", "C", "C", "C", "C", "C", "C", "C", "C", "C", "C", "C", "C", "C", "C", "C", "C", "C", "C", "C", "C", "C", "C", "C", "C", "C", "C", "C", "C", "C", "C", "C", "C", "C", "C", "C", "C", "C", "C", "C", "C", "C", "C", "C", "C", "C", "C", "H", "H", "H", "H", "B", "B", "B", "B", "B", "B", "W", "W", "W", "B", "B", "B", "B", "B", "B", "W", "W", "W", "B", "B", "B", "B", "B", "B", "W", "W", "W", "B", "B", "B"], "cartesian_positions_angstrom": [[3.781, 0.742, -17.684], [-1.254, 3.649, -17.684], [1.263, 2.196, -17.684], [0.425, 3.651, -16.078], [0.425, 0.744, -16.078], [2.943, 2.197, -16.078], [-0.414, 2.198, -14.422], [1.264, 2.197, -14.442], [2.104, 3.652, -14.422], [3.782, 0.744, -14.441], [-1.254, 3.651, -14.441], [2.104, 0.745, -14.422], [1.25, 2.187, -11.613], [-1.266, 2.184, -11.618], [-0.009, 0.001, -11.61], [2.512, -0.001, -11.612], [1.252, 2.184, -10.515], [-1.265, 2.183, -10.52], [-0.006, 0.002, -10.512], [2.51, 0.002, -10.513], [1.256, 0.728, -10.022], [3.772, 0.729, -10.026], [-0.005, 2.907, -10.025], [2.516, 2.906, -10.026], [1.254, 0.729, -8.478], [2.509, 2.912, -8.481], [-0.004, 2.912, -8.479], [3.768, 0.726, -8.48], [2.517, 1.456, -7.967], [1.259, 3.634, -7.956], [-0.003, 1.453, -7.965], [-1.262, 3.633, -7.964], [-0.004, 1.455, -6.426], [2.514, 1.455, -6.429], [1.256, 3.636, -6.419], [-1.264, 3.636, -6.425], [-0.001, 0.001, -5.904], [2.516, 0.0, -5.908], [-1.26, 2.18, -5.91], [1.259, 2.179, -5.907], [-1.262, 2.178, -4.37], [-0.002, -0.002, -4.363], [2.514, 0.003, -4.367], [1.258, 2.18, -4.367], [1.257, 0.726, -3.852], [-0.002, 2.906, -3.855], [3.777, 0.725, -3.854], [2.519, 2.904, -3.852], [1.259, 0.727, -2.313], [0.0, 2.907, -2.313], [3.777, 0.727, -2.313], [2.518, 2.907, -2.313], [2.518, 1.454, -1.799], [1.259, 3.634, -1.799], [0.0, 1.454, -1.799], [-1.259, 3.634, -1.799], [2.518, 1.454, -0.257], [1.259, 3.634, -0.257], [0.0, 1.454, -0.257], [-1.259, 3.634, -0.257], [-1.259, 2.18, 0.257], [-2.518, 4.361, 0.257], [1.259, 2.18, 0.257], [0.0, 4.361, 0.257], [-1.259, 2.18, 1.799], [-2.518, 4.361, 1.799], [1.259, 2.18, 1.799], [0.0, 4.361, 1.799], [0.0, 2.907, 2.313], [1.259, 0.727, 2.313], [2.518, 2.907, 2.313], [3.777, 0.727, 2.313], [0.002, 2.91, 3.853], [1.257, 0.727, 3.852], [2.516, 2.908, 3.851], [3.778, 0.729, 3.853], [1.263, 3.634, 4.372], [-1.257, 3.632, 4.368], [2.52, 1.453, 4.368], [0.004, 1.456, 4.37], [2.52, 1.454, 5.906], [1.26, 3.634, 5.912], [0.003, 1.455, 5.907], [-1.256, 3.635, 5.907], [0.006, 4.36, 6.424], [1.267, 2.177, 6.425], [3.783, 2.178, 6.424], [2.525, 4.359, 6.423], [1.263, 2.182, 7.968], [0.007, 4.358, 7.969], [-1.252, 2.182, 7.967], [0.005, -0.002, 7.967], [0.01, 2.904, 8.465], [1.268, 0.724, 8.457], [3.786, 0.725, 8.461], [2.527, 2.903, 8.459], [0.01, 2.907, 9.563], [1.27, 0.721, 9.555], [3.784, 0.722, 9.559], [2.526, 2.902, 9.557], [-0.01, 1.444, 12.357], [-0.01, 4.351, 12.357], [2.507, 2.897, 12.358], [-0.85, 2.896, 12.377], [1.667, 1.442, 12.377], [1.667, 4.35, 12.377], [-1.69, 4.35, 14.013], [0.828, 2.896, 14.013], [3.346, 1.442, 14.013], [1.666, 1.441, 15.618], [1.666, 4.348, 15.618], [-0.851, 2.894, 15.618], [3.346, 1.443, 16.213], [0.828, 2.897, 16.213], [-1.689, 4.35, 16.213], [1.667, 4.349, 17.83], [1.667, 1.442, 17.83], [-0.851, 2.895, 17.83], [3.346, 1.442, 19.486], [0.828, 2.896, 19.486], [-1.69, 4.35, 19.486], [-0.01, 1.444, 19.486], [2.508, 2.898, 19.486], [-0.01, 4.351, 19.486], [1.667, 4.349, 21.143], [1.667, 1.442, 21.143], [-0.851, 2.896, 21.143], [3.346, 1.443, 22.76], [0.828, 2.897, 22.76], [-1.689, 4.35, 22.76]]}}], "notes_on_the_results": {"notes": ["at hole barriers under 0.59 eV the Fermi level is inside r²SCAN's own valence band, whose holes may hold the barrier up", "the search could add or remove atoms at the chemical potentials given, as if from a reservoir, and the interface energy includes what that gained; had the two crystals been their only source, with pure elements left over, the same cells would give 1.06 J/m², or less if those elements reacted in turn"]}, "run_times": ["structure search with the learned potential PET-MAD (130 atoms): 1,388 s on 16 vCPUs (AMD EPYC).", "r²SCAN relaxation in our DFT code (130 atoms): 267 s on 16 vCPUs (Intel Xeon).", "r²SCAN single point in our DFT code (130 atoms): 438 s on 16 vCPUs (Intel Xeon)."]}